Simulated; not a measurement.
{"formula": "Ba2P", "space_group": "P-3m1", "property": "one free layer's structure and bands, and the energy to peel it off the crystal", "method": {"name": "r²SCAN+rVV10", "program": "dft", "known_error": "In our tests its exfoliation energies lay within the wide scatter of measurements for three crystals and 35% under the one measurement for a fourth, and of gapless layers only graphene has been compared, whose work function it put 0.3 eV too low."}, "notes": ["The layer's values leave out spin–orbit coupling.", "The layer was relaxed with about 14 Å of vacuum between its images, keeping its symmetry, and wasn't tested for distortions or unstable vibrations. Its cell is converged to about 0.3% by its stress, with any steps made between relaxations in fixed cells.", "The space group and the ground state are the bulk crystal's, as are the sizes of the errors in the later notes, though their warnings about the method hold for the layer too."], "caution": "Some of these results are doubtful; see the notes after them.", "values": {"exfoliation_energy_meV_per_Å2": 37.6, "exfoliation_energy_meV_per_atom": 232, "exfoliation_energy_from_a_better_stacking_meV_per_Å2": 38.1, "layer_band_gap_eV": 0.0, "layer_states_at_fermi_level_per_eV_per_atom": 1.66, "layer_work_function_eV": 2.98, "layer_magnetic_order": "none", "layer_thickness_between_outermost_nuclei_Å": 3.4, "layer_strain_when_freed_percent": 0.0, "layer_spacing_in_the_crystal_Å": 8.14, "shortest_contact_between_layers_Å": 5.42}, "structure": {"free_layer": {"layer_group_in_its_standard_setting": "p-3m1", "cell": {"a": 4.62, "b": 4.62, "gamma": 120.0}, "columns": ["element", "x", "y", "height_Å"], "atoms": [["Ba", 0.3333, 0.6667, -1.7], ["Ba", 0.6667, 0.3333, 1.7], ["P", 0.0, 0.0, 0.0]], "relaxed_in": "r²SCAN+rVV10"}, "bulk_crystal": {"cell": {"a": 4.62, "c": 8.137}, "sites": [["Ba", "2d", "1/3", "2/3", 0.2103], ["P", "1a", 0, 0, 0]], "relaxed_in": "r²SCAN+rVV10", "starting_structure": "a calculated one from the Alexandria database"}}, "ground_state": {"method": "r²SCAN+rVV10", "program": "dft", "energy_above_hull_meV_per_atom": 38, "magnetic_order": "none"}, "notes_on_the_results": {"notes": ["Those differ slightly, which adds to the error of any difference between the runs, and can by itself fail a check.", "By an estimate from runs of rigid layers, the crystal would gain 0.5 meV/Å² by sliding its layers to another stacking.", "The shortest contact between the crystal's layers is Ba–Ba, which may be partly a chemical bond, unlike those in the van der Waals crystals of our tests."]}, "run_times": {"this_property": ["r²SCAN+rVV10 single point, 4 runs (3 atoms, 1,152 k-points): 11 to 22 s each on 4 vCPUs (AMD EPYC), summing to 65 s.", "r²SCAN+rVV10 single point (3 atoms, 1,152 k-points): 12 s on 16 vCPUs (AMD EPYC).", "r²SCAN+rVV10 single point, 2 runs (3 atoms, 144 k-points, cell with vacuum): 12 to 17 s each on 4 vCPUs (AMD EPYC).", "r²SCAN+rVV10 relaxation in a fixed cell, 2 runs (3 atoms, 144 k-points, cell with vacuum, 4 steps): 28 to 30 s each on 4 vCPUs (AMD EPYC).", "r²SCAN+rVV10 single point with band energies (3 atoms, 144 k-points, bands at 95 k-points, cell with vacuum): 22 s on 4 vCPUs (AMD EPYC).", "Together these used 15 vCPU-minutes."]}}